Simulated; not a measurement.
{"material": "amorphous Zr₀.₈Si₀.₂O₂ on 4H-SiC", "family": "amorphous insulators on GaN and silicon carbide", "design": {"channel": "4H-SiC", "host": "Zr", "guest": "Si", "share": 0.2, "nitrogen": 0}, "what": "one periodic stack of amorphous Zr₀.₈Si₀.₂O₂ and 4H-SiC(0001), with two interfaces", "formula": "Zr24C120H24O72Si126", "method": "Quenched from the melt with the learned potential PET-MAD, and partly relaxed in r²SCAN with the channel's inner planes held. The barriers use this stack's line-up, HSE06 edges for the channel, and dielectric-dependent PBE0 edges for the vibrating glass. The channel is two mirrored halves, whose backs are capped with hydrogen and face each other across a gap.", "check_against_measurements": {"summary": "Barriers for holes were compared with 18 photoemission values from three groups, mostly of simple oxides on GaN. A change of insulator within one group's values was 0.63 eV off, against 1.03 eV for predicting no change, but among the metal oxides alone it was hardly better than predicting no change. Barriers for electrons failed the same check (1.6 eV off, no better than no change), and oxynitrides, the interface's own dipole and the other properties are unchecked.", "properties": {"barrier for holes": {"bar": "missed, with an error in a change of 0.63 eV, where 0.5 was allowed and predicting no change gives 1.03", "least_change_taken_as_resolved": "0.65 eV"}}, "failed": {"barrier for electrons": "an error in a change of 1.63 eV, against a bar of 0.50 and 1.60 for predicting no change"}}, "known_limit": "Against 12 measured cases on GaN and SiC, ten of this method's conduction edges were within about 0.8 eV, as often high as low. MgO's was about 3 eV too low, and that of an oxide of Al and Ti 1.5 eV too high. So a change in the barrier for electrons between insulators was no better than predicting none.", "caveats": ["By our own rule, a cell is partly crystallised if its cations' strongest Bragg peak is over half a perfect crystal's. Glassy ones have 0.15 to 0.4 of it, and some lie between.", "The hybrid's gaps of these glasses can miss those of real films by about 2 eV either way. Silica's is 9.9 eV against a measured 8.9 (Afanas'ev and Stesmans, 2000), and MgO's barriers on GaN are 2.3 eV for holes and 0.1 for electrons, against a measured 1.2 and 2.8 (Supardan and colleagues, 2019)."], "quench_ps": 13.8, "partly_crystallised": false, "strongest_bragg_peak_of_the_cations": 0.271, "barriers_ev": {"electrons": 1.099, "holes": 1.864}, "r2scan_gap_at_one_k_point_ev": 2.786, "largest_force_left_ev_angstrom": 0.091, "structure_from_learned_potential": {"lattice_angstrom": [[9.228, 5.328, 0.0], [-9.228, 5.328, 0.0], [0.0, 0.0, 43.366]], "sites_fractional": [["Si", 0.9997, 0.5075, 0.632], ["Si", 0.167, 0.8358, 0.6336], ["Si", 0.0043, 0.0026, 0.6323], ["Si", 0.1664, 0.3359, 0.633], ["Si", 0.3322, 0.6693, 0.6327], ["Si", 0.3373, 0.1695, 0.6324], ["Si", 0.4996, 0.5038, 0.6312], ["Si", 0.6714, 0.845, 0.6328], ["Si", 0.4985, 0.0043, 0.6305], ["Si", 0.6682, 0.3363, 0.6331], ["Si", 0.827, 0.6714, 0.6327], ["Si", 0.8323, 0.1699, 0.6323], ["C", 0.1672, 0.6708, 0.6176], ["C", 0.3306, 0.0015, 0.6172], ["C", 0.1699, 0.1708, 0.6181], ["C", 0.3316, 0.5021, 0.6177], ["C", 0.5009, 0.8365, 0.6183], ["C", 0.5025, 0.3366, 0.6177], ["C", 0.6646, 0.674, 0.6178], ["C", 0.838, 0.0065, 0.6176], ["C", 0.668, 0.1707, 0.6172], ["C", 0.8314, 0.505, 0.6183], ["C", 0.9989, 0.8333, 0.6182], ["C", 0.9994, 0.3374, 0.6189], ["Si", 0.1667, 0.6676, 0.5741], ["Si", 0.3322, 0.0, 0.5739], ["Si", 0.1674, 0.1675, 0.5743], ["Si", 0.3326, 0.5001, 0.5741], ["Si", 0.5002, 0.8334, 0.5743], ["Si", 0.5004, 0.3335, 0.5741], ["Si", 0.6664, 0.6684, 0.5741], ["Si", 0.8341, 0.0011, 0.574], ["Si", 0.6671, 0.1676, 0.5738], ["Si", 0.8328, 0.501, 0.5743], ["Si", 0.9998, 0.8329, 0.5744], ["Si", 0.9999, 0.3338, 0.5744], ["C", 0.1667, 0.5, 0.5595], ["C", 0.3333, 0.8333, 0.5595], ["C", 0.1667, 1.0, 0.5595], ["C", 0.3333, 0.3333, 0.5595], ["C", 0.5, 0.6667, 0.5595], ["C", 0.5, 0.1667, 0.5595], ["C", 0.6667, 0.5, 0.5595], ["C", 0.8333, 0.8333, 0.5595], ["C", 0.6667, 1.0, 0.5595], ["C", 0.8333, 0.3333, 0.5595], ["C", 0.0, 0.6667, 0.5595], ["C", 0.0, 0.1667, 0.5595], ["Si", 0.1667, 0.5, 0.5158], ["Si", 0.3333, 0.8333, 0.5158], ["Si", 0.1667, 1.0, 0.5158], ["Si", 0.3333, 0.3333, 0.5158], ["Si", 0.5, 0.6667, 0.5158], ["Si", 0.5, 0.1667, 0.5158], ["Si", 0.6667, 0.5, 0.5158], ["Si", 0.8333, 0.8333, 0.5158], ["Si", 0.6667, 1.0, 0.5158], ["Si", 0.8333, 0.3333, 0.5158], ["Si", 0.0, 0.6667, 0.5158], ["Si", 0.0, 0.1667, 0.5158], ["C", 0.1667, 0.6667, 0.5013], ["C", 0.3333, 0.0, 0.5013], ["C", 0.1667, 0.1667, 0.5013], ["C", 0.3333, 0.5, 0.5013], ["C", 0.5, 0.8333, 0.5013], ["C", 0.5, 0.3333, 0.5013], ["C", 0.6667, 0.6667, 0.5013], ["C", 0.8333, 0.0, 0.5013], ["C", 0.6667, 0.1667, 0.5013], ["C", 0.8333, 0.5, 0.5013], ["C", 0.0, 0.8333, 0.5013], ["C", 0.0, 0.3333, 0.5013], ["Si", 0.1667, 0.6667, 0.4577], ["Si", 0.3333, 0.0, 0.4577], ["Si", 0.1667, 0.1667, 0.4577], ["Si", 0.3333, 0.5, 0.4577], ["Si", 0.5, 0.8333, 0.4577], ["Si", 0.5, 0.3333, 0.4577], ["Si", 0.6667, 0.6667, 0.4577], ["Si", 0.8333, 0.0, 0.4577], ["Si", 0.6667, 0.1667, 0.4577], ["Si", 0.8333, 0.5, 0.4577], ["Si", 0.0, 0.8333, 0.4577], ["Si", 0.0, 0.3333, 0.4577], ["C", 1.0, 0.5, 0.4434], ["C", 0.1667, 0.8333, 0.4434], ["C", 0.0, 0.0, 0.4434], ["C", 0.1667, 0.3333, 0.4434], ["C", 0.3333, 0.6667, 0.4434], ["C", 0.3333, 0.1667, 0.4434], ["C", 0.5, 0.5, 0.4434], ["C", 0.6667, 0.8333, 0.4434], ["C", 0.5, 1.0, 0.4434], ["C", 0.6667, 0.3333, 0.4434], ["C", 0.8333, 0.6667, 0.4434], ["C", 0.8333, 0.1667, 0.4434], ["Si", 1.0, 0.5, 0.3997], ["Si", 0.1667, 0.8333, 0.3997], ["Si", 0.0, 0.0, 0.3997], ["Si", 0.1667, 0.3333, 0.3997], ["Si", 0.3333, 0.6667, 0.3997], ["Si", 0.3333, 0.1667, 0.3997], ["Si", 0.5, 0.5, 0.3997], ["Si", 0.6667, 0.8333, 0.3997], ["Si", 0.5, 1.0, 0.3997], ["Si", 0.6667, 0.3333, 0.3997], ["Si", 0.8333, 0.6667, 0.3997], ["Si", 0.8333, 0.1667, 0.3997], ["C", 0.1667, 0.6667, 0.3851], ["C", 0.3333, 0.0, 0.3851], ["C", 0.1667, 0.1667, 0.3851], ["C", 0.3333, 0.5, 0.3851], ["C", 0.5, 0.8333, 0.3851], ["C", 0.5, 0.3333, 0.3851], ["C", 0.6667, 0.6667, 0.3851], ["C", 0.8333, 0.0, 0.3851], ["C", 0.6667, 0.1667, 0.3851], ["C", 0.8333, 0.5, 0.3851], ["C", 0.0, 0.8333, 0.3851], ["C", 0.0, 0.3333, 0.3851], ["H", 0.1667, 0.6667, 0.3605], ["H", 0.3333, 0.0, 0.3605], ["H", 0.1667, 0.1667, 0.3605], ["H", 0.3333, 0.5, 0.3605], ["H", 0.5, 0.8333, 0.3605], ["H", 0.5, 0.3333, 0.3605], ["H", 0.6667, 0.6667, 0.3605], ["H", 0.8333, 0.0, 0.3605], ["H", 0.6667, 0.1667, 0.3605], ["H", 0.8333, 0.5, 0.3605], ["H", 0.0, 0.8333, 0.3605], ["H", 0.0, 0.3333, 0.3605], ["Si", 0.0002, 0.5023, 0.9986], ["Si", 0.1646, 0.8389, 0.0002], ["Si", 0.9992, 0.0027, 0.0014], ["Si", 0.1646, 0.3387, 0.0016], ["Si", 0.3335, 0.6687, 0.9987], ["Si", 0.3313, 0.1695, 0.0032], ["Si", 0.4981, 0.4967, 0.9999], ["Si", 0.6637, 0.8313, 0.9983], ["Si", 0.4965, 0.0025, 0.9987], ["Si", 0.671, 0.3364, 0.9993], ["Si", 0.8405, 0.6751, 0.9992], ["Si", 0.8349, 0.17, 0.9979], ["C", 0.1665, 0.6703, 0.013], ["C", 0.3316, 0.002, 0.015], ["C", 0.1642, 0.17, 0.0155], ["C", 0.3351, 0.5032, 0.0144], ["C", 0.4994, 0.8358, 0.0131], ["C", 0.5023, 0.3342, 0.0148], ["C", 0.6667, 0.6656, 0.013], ["C", 0.831, 0.0014, 0.0131], ["C", 0.6673, 0.1674, 0.0131], ["C", 0.8354, 0.5049, 0.0135], ["C", 0.001, 0.8383, 0.0157], ["C", 0.9969, 0.3356, 0.0148], ["Si", 0.1665, 0.6671, 0.0574], ["Si", 0.333, 0.9998, 0.0584], ["Si", 0.1658, 0.1669, 0.0588], ["Si", 0.334, 0.5011, 0.058], ["Si", 0.4999, 0.8338, 0.0573], ["Si", 0.5011, 0.3339, 0.0584], ["Si", 0.6666, 0.6662, 0.0574], ["Si", 0.8325, 0.0004, 0.0575], ["Si", 0.6671, 0.1667, 0.0573], ["Si", 0.8339, 0.501, 0.0575], ["Si", 0.0001, 0.8339, 0.0586], ["Si", 0.9988, 0.3336, 0.058], ["C", 0.1667, 0.5, 0.0725], ["C", 0.3333, 0.8333, 0.0725], ["C", 0.1667, 1.0, 0.0725], ["C", 0.3333, 0.3333, 0.0725], ["C", 0.5, 0.6667, 0.0725], ["C", 0.5, 0.1667, 0.0725], ["C", 0.6667, 0.5, 0.0725], ["C", 0.8333, 0.8333, 0.0725], ["C", 0.6667, 1.0, 0.0725], ["C", 0.8333, 0.3333, 0.0725], ["C", 0.0, 0.6667, 0.0725], ["C", 0.0, 0.1667, 0.0725], ["Si", 0.1667, 0.5, 0.1161], ["Si", 0.3333, 0.8333, 0.1161], ["Si", 0.1667, 1.0, 0.1161], ["Si", 0.3333, 0.3333, 0.1161], ["Si", 0.5, 0.6667, 0.1161], ["Si", 0.5, 0.1667, 0.1161], ["Si", 0.6667, 0.5, 0.1161], ["Si", 0.8333, 0.8333, 0.1161], ["Si", 0.6667, 1.0, 0.1161], ["Si", 0.8333, 0.3333, 0.1161], ["Si", 0.0, 0.6667, 0.1161], ["Si", 0.0, 0.1667, 0.1161], ["C", 0.1667, 0.6667, 0.1307], ["C", 0.3333, 0.0, 0.1307], ["C", 0.1667, 0.1667, 0.1307], ["C", 0.3333, 0.5, 0.1307], ["C", 0.5, 0.8333, 0.1307], ["C", 0.5, 0.3333, 0.1307], ["C", 0.6667, 0.6667, 0.1307], ["C", 0.8333, 0.0, 0.1307], ["C", 0.6667, 0.1667, 0.1307], ["C", 0.8333, 0.5, 0.1307], ["C", 0.0, 0.8333, 0.1307], ["C", 0.0, 0.3333, 0.1307], ["Si", 0.1667, 0.6667, 0.1742], ["Si", 0.3333, 0.0, 0.1742], ["Si", 0.1667, 0.1667, 0.1742], ["Si", 0.3333, 0.5, 0.1742], ["Si", 0.5, 0.8333, 0.1742], ["Si", 0.5, 0.3333, 0.1742], ["Si", 0.6667, 0.6667, 0.1742], ["Si", 0.8333, 0.0, 0.1742], ["Si", 0.6667, 0.1667, 0.1742], ["Si", 0.8333, 0.5, 0.1742], ["Si", 0.0, 0.8333, 0.1742], ["Si", 0.0, 0.3333, 0.1742], ["C", 1.0, 0.5, 0.1886], ["C", 0.1667, 0.8333, 0.1886], ["C", 0.0, 0.0, 0.1886], ["C", 0.1667, 0.3333, 0.1886], ["C", 0.3333, 0.6667, 0.1886], ["C", 0.3333, 0.1667, 0.1886], ["C", 0.5, 0.5, 0.1886], ["C", 0.6667, 0.8333, 0.1886], ["C", 0.5, 1.0, 0.1886], ["C", 0.6667, 0.3333, 0.1886], ["C", 0.8333, 0.6667, 0.1886], ["C", 0.8333, 0.1667, 0.1886], ["Si", 1.0, 0.5, 0.2322], ["Si", 0.1667, 0.8333, 0.2322], ["Si", 0.0, 0.0, 0.2322], ["Si", 0.1667, 0.3333, 0.2322], ["Si", 0.3333, 0.6667, 0.2322], ["Si", 0.3333, 0.1667, 0.2322], ["Si", 0.5, 0.5, 0.2322], ["Si", 0.6667, 0.8333, 0.2322], ["Si", 0.5, 1.0, 0.2322], ["Si", 0.6667, 0.3333, 0.2322], ["Si", 0.8333, 0.6667, 0.2322], ["Si", 0.8333, 0.1667, 0.2322], ["C", 0.1667, 0.6667, 0.2468], ["C", 0.3333, 0.0, 0.2468], ["C", 0.1667, 0.1667, 0.2468], ["C", 0.3333, 0.5, 0.2468], ["C", 0.5, 0.8333, 0.2468], ["C", 0.5, 0.3333, 0.2468], ["C", 0.6667, 0.6667, 0.2468], ["C", 0.8333, 0.0, 0.2468], ["C", 0.6667, 0.1667, 0.2468], ["C", 0.8333, 0.5, 0.2468], ["C", 0.0, 0.8333, 0.2468], ["C", 0.0, 0.3333, 0.2468], ["H", 0.1667, 0.6667, 0.2715], ["H", 0.3333, 0.0, 0.2715], ["H", 0.1667, 0.1667, 0.2715], ["H", 0.3333, 0.5, 0.2715], ["H", 0.5, 0.8333, 0.2715], ["H", 0.5, 0.3333, 0.2715], ["H", 0.6667, 0.6667, 0.2715], ["H", 0.8333, 0.0, 0.2715], ["H", 0.6667, 0.1667, 0.2715], ["H", 0.8333, 0.5, 0.2715], ["H", 0.0, 0.8333, 0.2715], ["H", 0.0, 0.3333, 0.2715], ["O", 0.548, 0.3447, 0.8513], ["Zr", 0.8443, 0.4472, 0.7059], ["O", 0.4028, 0.9562, 0.8936], ["O", 0.4587, 0.2526, 0.9163], ["O", 0.3516, 0.1742, 0.6706], ["O", 0.6509, 0.8673, 0.8944], ["Zr", 0.55, 0.8075, 0.7508], ["Zr", 0.8253, 0.3437, 0.9295], ["O", 0.344, 0.4324, 0.8341], ["O", 0.2602, 0.1647, 0.8587], ["O", 0.2816, 0.4397, 0.7288], ["O", 0.862, 0.4758, 0.7596], ["O", 0.4801, 0.3026, 0.7247], ["O", 0.0245, 0.7835, 0.8654], ["O", 0.5876, 0.2406, 0.793], ["O", 0.4409, 0.7966, 0.8427], ["O", 0.1667, 0.3313, 0.6712], ["Zr", 0.3502, 0.0284, 0.929], ["O", 0.3065, 0.0255, 0.8057], ["Zr", 0.6273, 0.4025, 0.7609], ["O", 0.0136, 0.3521, 0.9133], ["Si", 0.6295, 0.1105, 0.797], ["O", 0.3101, 0.9992, 0.7267], ["O", 0.0149, 0.9963, 0.6694], ["O", 0.9842, 0.0152, 0.8233], ["O", 0.8817, 0.8223, 0.7205], ["O", 0.4732, 0.0066, 0.9617], ["Zr", 0.92, 0.706, 0.7608], ["O", 0.8663, 0.498, 0.8887], ["O", 0.4849, 0.4689, 0.9613], ["O", 0.1692, 0.8362, 0.6717], ["O", 0.1097, 0.5951, 0.8547], ["Si", 0.0303, 0.6462, 0.8789], ["O", 0.036, 0.7042, 0.7209], ["O", 0.441, 0.644, 0.7804], ["O", 0.0331, 0.4434, 0.7221], ["O", 0.0943, 0.7256, 0.7836], ["Si", 0.7407, 0.0159, 0.6945], ["O", 0.3192, 0.6666, 0.67], ["O", 0.7389, 0.8871, 0.7734], ["O", 0.145, 0.981, 0.9165], ["Zr", 0.3606, 0.3489, 0.6983], ["Zr", 0.0302, 0.1845, 0.9306], ["O", 0.867, 0.3942, 0.8241], ["Zr", 0.1901, 0.6611, 0.7041], ["Zr", 0.0989, 0.9456, 0.7059], ["O", 0.2661, 0.3167, 0.9187], ["Zr", 0.9389, 0.0327, 0.7798], ["O", 0.159, 0.3418, 0.9645], ["O", 0.872, 0.0688, 0.7198], ["O", 0.9989, 0.4946, 0.9607], ["O", 0.3235, 0.7558, 0.7393], ["Zr", 0.7279, 0.332, 0.8575], ["O", 0.3258, 0.1796, 0.9651], ["Si", 0.0105, 0.8638, 0.9416], ["O", 0.1242, 0.6756, 0.9109], ["O", 0.7229, 0.5936, 0.781], ["O", 0.1544, 0.8619, 0.9621], ["O", 0.0578, 0.2583, 0.7658], ["O", 0.4953, 0.4981, 0.6686], ["O", 0.6028, 0.9828, 0.7161], ["O", 0.1711, 0.1613, 0.7167], ["O", 0.4994, 0.0178, 0.6673], ["O", 0.6017, 0.6988, 0.7182], ["O", 0.3256, 0.6577, 0.9611], ["O", 0.7336, 0.5491, 0.7214], ["O", 0.8738, 0.711, 0.962], ["Zr", 0.0523, 0.2612, 0.7146], ["O", 0.059, 0.9399, 0.7621], ["O", 0.8891, 0.8203, 0.9133], ["O", 0.7085, 0.2041, 0.8943], ["O", 0.6332, 0.1094, 0.8354], ["O", 0.0017, 0.0008, 0.9623], ["Zr", 0.2845, 0.595, 0.8414], ["O", 0.8006, 0.6712, 0.6703], ["Zr", 0.3935, 0.3952, 0.8774], ["Zr", 0.507, 0.1327, 0.7039], ["O", 0.6936, 0.267, 0.7277], ["O", 0.5654, 0.5458, 0.8993], ["O", 0.3057, 0.543, 0.8871], ["O", 0.4117, 0.3415, 0.7813], ["O", 0.1598, 0.4904, 0.801], ["Zr", 0.1928, 0.5451, 0.9265], ["O", 0.6876, 0.34, 0.9617], ["O", 0.6963, 0.8782, 0.6707], ["O", 0.996, 0.5171, 0.6696], ["O", 0.795, 0.1645, 0.7857], ["Zr", 0.0579, 0.9899, 0.8655], ["O", 0.5081, 0.9649, 0.7794], ["O", 0.6762, 0.3326, 0.6712], ["O", 0.9838, 0.0951, 0.8905], ["Si", 0.7387, 0.6916, 0.7041], ["Zr", 0.3906, 0.2235, 0.819], ["Zr", 0.9532, 0.3843, 0.7846], ["O", 0.6583, 0.8145, 0.9612], ["Zr", 0.2718, 0.896, 0.7694], ["O", 0.8244, 0.1629, 0.6714], ["Zr", 0.679, 0.7357, 0.9206], ["Zr", 0.2955, 0.4438, 0.7755], ["O", 0.85, 0.1807, 0.959], ["Zr", 0.5594, 0.9561, 0.8709], ["Si", 0.3933, 0.3195, 0.9411]]}, "structure_after_r2scan": {"lattice_angstrom": [[9.228, 5.328, 0.0], [-9.228, 5.328, 0.0], [0.0, 0.0, 43.366]], "sites_fractional": [["Si", 0.0003, 0.5012, 0.6324], ["Si", 0.1648, 0.8347, 0.6327], ["Si", 0.0032, 0.0013, 0.633], ["Si", 0.1668, 0.3322, 0.6322], ["Si", 0.3305, 0.6659, 0.6333], ["Si", 0.3372, 0.1663, 0.6321], ["Si", 0.4995, 0.5003, 0.631], ["Si", 0.6678, 0.838, 0.6315], ["Si", 0.4982, 0.0002, 0.6302], ["Si", 0.669, 0.3325, 0.6332], ["Si", 0.8274, 0.6674, 0.6322], ["Si", 0.831, 0.1638, 0.6323], ["C", 0.1659, 0.6679, 0.6182], ["C", 0.3313, 0.9992, 0.6169], ["C", 0.1694, 0.1673, 0.618], ["C", 0.3315, 0.4998, 0.6178], ["C", 0.4984, 0.8322, 0.6179], ["C", 0.5029, 0.3336, 0.6178], ["C", 0.6642, 0.6692, 0.6174], ["C", 0.8364, 0.002, 0.6176], ["C", 0.6681, 0.1671, 0.6173], ["C", 0.8329, 0.5016, 0.6186], ["C", 0.997, 0.8324, 0.6182], ["C", 0.9987, 0.3319, 0.6187], ["Si", 0.1665, 0.6671, 0.5744], ["Si", 0.3325, 0.9998, 0.5738], ["Si", 0.1673, 0.1666, 0.5742], ["Si", 0.3327, 0.5, 0.5742], ["Si", 0.4992, 0.8324, 0.5741], ["Si", 0.5006, 0.333, 0.5741], ["Si", 0.6662, 0.6673, 0.5739], ["Si", 0.8342, 0.0006, 0.574], ["Si", 0.6674, 0.1671, 0.5739], ["Si", 0.8331, 0.5003, 0.5745], ["Si", 0.9993, 0.8331, 0.5744], ["Si", 0.9995, 0.3326, 0.5744], ["C", 0.1667, 0.5, 0.5595], ["C", 0.3333, 0.8333, 0.5595], ["C", 0.1667, 1.0, 0.5595], ["C", 0.3333, 0.3333, 0.5595], ["C", 0.5, 0.6667, 0.5595], ["C", 0.5, 0.1667, 0.5595], ["C", 0.6667, 0.5, 0.5595], ["C", 0.8333, 0.8333, 0.5595], ["C", 0.6667, 1.0, 0.5595], ["C", 0.8333, 0.3333, 0.5595], ["C", 0.0, 0.6667, 0.5595], ["C", 0.0, 0.1667, 0.5595], ["Si", 0.1667, 0.5, 0.5158], ["Si", 0.3333, 0.8333, 0.5158], ["Si", 0.1667, 1.0, 0.5158], ["Si", 0.3333, 0.3333, 0.5158], ["Si", 0.5, 0.6667, 0.5158], ["Si", 0.5, 0.1667, 0.5158], ["Si", 0.6667, 0.5, 0.5158], ["Si", 0.8333, 0.8333, 0.5158], ["Si", 0.6667, 1.0, 0.5158], ["Si", 0.8333, 0.3333, 0.5158], ["Si", 0.0, 0.6667, 0.5158], ["Si", 0.0, 0.1667, 0.5158], ["C", 0.1667, 0.6667, 0.5013], ["C", 0.3333, 0.0, 0.5013], ["C", 0.1667, 0.1667, 0.5013], ["C", 0.3333, 0.5, 0.5013], ["C", 0.5, 0.8333, 0.5013], ["C", 0.5, 0.3333, 0.5013], ["C", 0.6667, 0.6667, 0.5013], ["C", 0.8333, 0.0, 0.5013], ["C", 0.6667, 0.1667, 0.5013], ["C", 0.8333, 0.5, 0.5013], ["C", 0.0, 0.8333, 0.5013], ["C", 0.0, 0.3333, 0.5013], ["Si", 0.1667, 0.6667, 0.4577], ["Si", 0.3333, 0.0, 0.4577], ["Si", 0.1667, 0.1667, 0.4577], ["Si", 0.3333, 0.5, 0.4577], ["Si", 0.5, 0.8333, 0.4577], ["Si", 0.5, 0.3333, 0.4577], ["Si", 0.6667, 0.6667, 0.4577], ["Si", 0.8333, 0.0, 0.4577], ["Si", 0.6667, 0.1667, 0.4577], ["Si", 0.8333, 0.5, 0.4577], ["Si", 0.0, 0.8333, 0.4577], ["Si", 0.0, 0.3333, 0.4577], ["C", 1.0, 0.5, 0.4434], ["C", 0.1667, 0.8333, 0.4434], ["C", 0.0, 0.0, 0.4434], ["C", 0.1667, 0.3333, 0.4434], ["C", 0.3333, 0.6667, 0.4434], ["C", 0.3333, 0.1667, 0.4434], ["C", 0.5, 0.5, 0.4434], ["C", 0.6667, 0.8333, 0.4434], ["C", 0.5, 1.0, 0.4434], ["C", 0.6667, 0.3333, 0.4434], ["C", 0.8333, 0.6667, 0.4434], ["C", 0.8333, 0.1667, 0.4434], ["Si", 1.0, 0.5, 0.3997], ["Si", 0.1667, 0.8333, 0.3997], ["Si", 0.0, 0.0, 0.3997], ["Si", 0.1667, 0.3333, 0.3997], ["Si", 0.3333, 0.6667, 0.3997], ["Si", 0.3333, 0.1667, 0.3997], ["Si", 0.5, 0.5, 0.3997], ["Si", 0.6667, 0.8333, 0.3997], ["Si", 0.5, 1.0, 0.3997], ["Si", 0.6667, 0.3333, 0.3997], ["Si", 0.8333, 0.6667, 0.3997], ["Si", 0.8333, 0.1667, 0.3997], ["C", 0.1667, 0.6667, 0.3851], ["C", 0.3333, 0.0, 0.3851], ["C", 0.1667, 0.1667, 0.3851], ["C", 0.3333, 0.5, 0.3851], ["C", 0.5, 0.8333, 0.3851], ["C", 0.5, 0.3333, 0.3851], ["C", 0.6667, 0.6667, 0.3851], ["C", 0.8333, 0.0, 0.3851], ["C", 0.6667, 0.1667, 0.3851], ["C", 0.8333, 0.5, 0.3851], ["C", 0.0, 0.8333, 0.3851], ["C", 0.0, 0.3333, 0.3851], ["H", 0.1667, 0.6667, 0.3605], ["H", 0.3333, 0.0, 0.3605], ["H", 0.1667, 0.1667, 0.3605], ["H", 0.3333, 0.5, 0.3605], ["H", 0.5, 0.8333, 0.3605], ["H", 0.5, 0.3333, 0.3605], ["H", 0.6667, 0.6667, 0.3605], ["H", 0.8333, 0.0, 0.3605], ["H", 0.6667, 0.1667, 0.3605], ["H", 0.8333, 0.5, 0.3605], ["H", 0.0, 0.8333, 0.3605], ["H", 0.0, 0.3333, 0.3605], ["Si", 0.0, 0.4988, 0.9985], ["Si", 0.1646, 0.8344, 0.0005], ["Si", 0.9997, 0.9991, 0.0013], ["Si", 0.1653, 0.3364, 0.0011], ["Si", 0.3341, 0.666, 0.9987], ["Si", 0.332, 0.1661, 0.0033], ["Si", 0.4981, 0.4932, 1.0], ["Si", 0.6638, 0.8281, 0.9982], ["Si", 0.4972, 0.9994, 0.9991], ["Si", 0.6712, 0.3333, 0.9993], ["Si", 0.8392, 0.6716, 0.9994], ["Si", 0.8352, 0.1664, 0.9981], ["C", 0.1667, 0.667, 0.013], ["C", 0.3316, 0.9988, 0.015], ["C", 0.1648, 0.1675, 0.015], ["C", 0.3354, 0.5006, 0.0143], ["C", 0.4999, 0.8331, 0.0131], ["C", 0.5025, 0.3313, 0.0149], ["C", 0.6662, 0.6626, 0.0131], ["C", 0.8316, 0.998, 0.013], ["C", 0.6677, 0.1648, 0.0132], ["C", 0.8355, 0.5025, 0.0134], ["C", 0.0009, 0.8351, 0.0157], ["C", 0.9978, 0.3329, 0.0147], ["Si", 0.1665, 0.6665, 0.0574], ["Si", 0.3329, 0.9993, 0.0584], ["Si", 0.1657, 0.1667, 0.0585], ["Si", 0.334, 0.5005, 0.0579], ["Si", 0.5, 0.8332, 0.0573], ["Si", 0.5012, 0.3334, 0.0583], ["Si", 0.6663, 0.6655, 0.0574], ["Si", 0.8325, 0.9998, 0.0574], ["Si", 0.6672, 0.1662, 0.0573], ["Si", 0.8339, 0.5005, 0.0574], ["Si", 0.0001, 0.8334, 0.0586], ["Si", 0.9989, 0.3331, 0.0579], ["C", 0.1667, 0.5, 0.0725], ["C", 0.3333, 0.8333, 0.0725], ["C", 0.1667, 1.0, 0.0725], ["C", 0.3333, 0.3333, 0.0725], ["C", 0.5, 0.6667, 0.0725], ["C", 0.5, 0.1667, 0.0725], ["C", 0.6667, 0.5, 0.0725], ["C", 0.8333, 0.8333, 0.0725], ["C", 0.6667, 1.0, 0.0725], ["C", 0.8333, 0.3333, 0.0725], ["C", 0.0, 0.6667, 0.0725], ["C", 0.0, 0.1667, 0.0725], ["Si", 0.1667, 0.5, 0.1161], ["Si", 0.3333, 0.8333, 0.1161], ["Si", 0.1667, 1.0, 0.1161], ["Si", 0.3333, 0.3333, 0.1161], ["Si", 0.5, 0.6667, 0.1161], ["Si", 0.5, 0.1667, 0.1161], ["Si", 0.6667, 0.5, 0.1161], ["Si", 0.8333, 0.8333, 0.1161], ["Si", 0.6667, 1.0, 0.1161], ["Si", 0.8333, 0.3333, 0.1161], ["Si", 0.0, 0.6667, 0.1161], ["Si", 0.0, 0.1667, 0.1161], ["C", 0.1667, 0.6667, 0.1307], ["C", 0.3333, 0.0, 0.1307], ["C", 0.1667, 0.1667, 0.1307], ["C", 0.3333, 0.5, 0.1307], ["C", 0.5, 0.8333, 0.1307], ["C", 0.5, 0.3333, 0.1307], ["C", 0.6667, 0.6667, 0.1307], ["C", 0.8333, 0.0, 0.1307], ["C", 0.6667, 0.1667, 0.1307], ["C", 0.8333, 0.5, 0.1307], ["C", 0.0, 0.8333, 0.1307], ["C", 0.0, 0.3333, 0.1307], ["Si", 0.1667, 0.6667, 0.1742], ["Si", 0.3333, 0.0, 0.1742], ["Si", 0.1667, 0.1667, 0.1742], ["Si", 0.3333, 0.5, 0.1742], ["Si", 0.5, 0.8333, 0.1742], ["Si", 0.5, 0.3333, 0.1742], ["Si", 0.6667, 0.6667, 0.1742], ["Si", 0.8333, 0.0, 0.1742], ["Si", 0.6667, 0.1667, 0.1742], ["Si", 0.8333, 0.5, 0.1742], ["Si", 0.0, 0.8333, 0.1742], ["Si", 0.0, 0.3333, 0.1742], ["C", 1.0, 0.5, 0.1886], ["C", 0.1667, 0.8333, 0.1886], ["C", 0.0, 0.0, 0.1886], ["C", 0.1667, 0.3333, 0.1886], ["C", 0.3333, 0.6667, 0.1886], ["C", 0.3333, 0.1667, 0.1886], ["C", 0.5, 0.5, 0.1886], ["C", 0.6667, 0.8333, 0.1886], ["C", 0.5, 1.0, 0.1886], ["C", 0.6667, 0.3333, 0.1886], ["C", 0.8333, 0.6667, 0.1886], ["C", 0.8333, 0.1667, 0.1886], ["Si", 1.0, 0.5, 0.2322], ["Si", 0.1667, 0.8333, 0.2322], ["Si", 0.0, 0.0, 0.2322], ["Si", 0.1667, 0.3333, 0.2322], ["Si", 0.3333, 0.6667, 0.2322], ["Si", 0.3333, 0.1667, 0.2322], ["Si", 0.5, 0.5, 0.2322], ["Si", 0.6667, 0.8333, 0.2322], ["Si", 0.5, 1.0, 0.2322], ["Si", 0.6667, 0.3333, 0.2322], ["Si", 0.8333, 0.6667, 0.2322], ["Si", 0.8333, 0.1667, 0.2322], ["C", 0.1667, 0.6667, 0.2468], ["C", 0.3333, 0.0, 0.2468], ["C", 0.1667, 0.1667, 0.2468], ["C", 0.3333, 0.5, 0.2468], ["C", 0.5, 0.8333, 0.2468], ["C", 0.5, 0.3333, 0.2468], ["C", 0.6667, 0.6667, 0.2468], ["C", 0.8333, 0.0, 0.2468], ["C", 0.6667, 0.1667, 0.2468], ["C", 0.8333, 0.5, 0.2468], ["C", 0.0, 0.8333, 0.2468], ["C", 0.0, 0.3333, 0.2468], ["H", 0.1667, 0.6667, 0.2715], ["H", 0.3333, 0.0, 0.2715], ["H", 0.1667, 0.1667, 0.2715], ["H", 0.3333, 0.5, 0.2715], ["H", 0.5, 0.8333, 0.2715], ["H", 0.5, 0.3333, 0.2715], ["H", 0.6667, 0.6667, 0.2715], ["H", 0.8333, 0.0, 0.2715], ["H", 0.6667, 0.1667, 0.2715], ["H", 0.8333, 0.5, 0.2715], ["H", 0.0, 0.8333, 0.2715], ["H", 0.0, 0.3333, 0.2715], ["O", 0.5534, 0.3237, 0.8517], ["Zr", 0.8516, 0.4251, 0.706], ["O", 0.4068, 0.9397, 0.8946], ["O", 0.4642, 0.2429, 0.9165], ["O", 0.3506, 0.1694, 0.6706], ["O", 0.6528, 0.844, 0.8952], ["Zr", 0.5616, 0.7923, 0.7523], ["Zr", 0.8258, 0.3316, 0.9304], ["O", 0.3492, 0.4122, 0.835], ["O", 0.2659, 0.1451, 0.86], ["O", 0.2826, 0.4453, 0.7272], ["O", 0.8637, 0.4447, 0.7609], ["O", 0.4806, 0.3, 0.7245], ["O", 0.029, 0.7669, 0.8654], ["O", 0.5913, 0.2181, 0.7937], ["O", 0.4422, 0.7728, 0.8436], ["O", 0.1686, 0.3262, 0.6706], ["Zr", 0.3548, 0.0182, 0.9289], ["O", 0.3133, 0.0028, 0.8066], ["Zr", 0.6318, 0.3811, 0.7611], ["O", 0.0152, 0.3414, 0.9135], ["Si", 0.6319, 0.0878, 0.798], ["O", 0.3148, 0.9866, 0.7267], ["O", 0.0147, 0.009, 0.6709], ["O", 0.9949, 0.9951, 0.8243], ["O", 0.905, 0.7996, 0.7201], ["O", 0.4769, 0.0015, 0.962], ["Zr", 0.9334, 0.6754, 0.7597], ["O", 0.8699, 0.4826, 0.8882], ["O", 0.4871, 0.4626, 0.9613], ["O", 0.1605, 0.8462, 0.6701], ["O", 0.1103, 0.5764, 0.8537], ["Si", 0.0337, 0.6284, 0.8786], ["O", 0.0398, 0.6442, 0.7208], ["O", 0.4496, 0.6179, 0.7788], ["O", 0.0124, 0.3814, 0.723], ["O", 0.1071, 0.7025, 0.7833], ["Si", 0.7251, 0.9921, 0.6939], ["O", 0.3173, 0.6579, 0.6708], ["O", 0.7494, 0.8649, 0.7744], ["O", 0.1497, 0.9718, 0.9167], ["Zr", 0.3629, 0.3468, 0.6979], ["Zr", 0.0344, 0.1762, 0.9302], ["O", 0.8744, 0.3621, 0.8245], ["Zr", 0.1999, 0.596, 0.7094], ["Zr", 0.1139, 0.9416, 0.7048], ["O", 0.2689, 0.301, 0.9189], ["Zr", 0.9525, 0.0059, 0.7807], ["O", 0.1624, 0.3418, 0.9638], ["O", 0.8549, 0.027, 0.7188], ["O", 0.9978, 0.488, 0.9606], ["O", 0.3297, 0.734, 0.7406], ["Zr", 0.7354, 0.3117, 0.8575], ["O", 0.3289, 0.1727, 0.965], ["Si", 0.0137, 0.8573, 0.9417], ["O", 0.1289, 0.6594, 0.9103], ["O", 0.7364, 0.5741, 0.7802], ["O", 0.1529, 0.8516, 0.9622], ["O", 0.0634, 0.2258, 0.7668], ["O", 0.4953, 0.4929, 0.6684], ["O", 0.5942, 0.9656, 0.7167], ["O", 0.1777, 0.1533, 0.7177], ["O", 0.5027, 0.0112, 0.6671], ["O", 0.6226, 0.6943, 0.7185], ["O", 0.3276, 0.655, 0.9611], ["O", 0.7447, 0.5323, 0.7213], ["O", 0.8692, 0.7068, 0.9618], ["Zr", 0.0314, 0.21, 0.7083], ["O", 0.0723, 0.915, 0.7624], ["O", 0.8965, 0.8121, 0.9124], ["O", 0.7134, 0.1901, 0.8954], ["O", 0.6349, 0.0852, 0.8364], ["O", 0.004, 0.9946, 0.962], ["Zr", 0.284, 0.5711, 0.8418], ["O", 0.8023, 0.6636, 0.6697], ["Zr", 0.4004, 0.3767, 0.8778], ["Zr", 0.5052, 0.1238, 0.7032], ["O", 0.6851, 0.248, 0.7283], ["O", 0.5678, 0.5294, 0.9008], ["O", 0.3052, 0.5226, 0.8873], ["O", 0.4156, 0.3188, 0.7822], ["O", 0.1658, 0.4641, 0.8005], ["Zr", 0.1975, 0.5317, 0.9272], ["O", 0.6871, 0.3349, 0.9616], ["O", 0.6827, 0.8625, 0.6692], ["O", 0.0, 0.495, 0.67], ["O", 0.7941, 0.1359, 0.7859], ["Zr", 0.0613, 0.972, 0.8671], ["O", 0.512, 0.9408, 0.7806], ["O", 0.6779, 0.324, 0.6712], ["O", 0.9881, 0.085, 0.8906], ["Si", 0.7533, 0.6768, 0.7047], ["Zr", 0.3939, 0.1997, 0.8201], ["Zr", 0.9557, 0.3487, 0.7843], ["O", 0.6599, 0.8093, 0.9611], ["Zr", 0.2793, 0.8776, 0.7695], ["O", 0.8241, 0.1483, 0.6723], ["Zr", 0.6852, 0.7188, 0.9225], ["Zr", 0.298, 0.4186, 0.7747], ["O", 0.8502, 0.1738, 0.9594], ["Zr", 0.5598, 0.932, 0.8717], ["Si", 0.3997, 0.3119, 0.9412]]}, "definitions": "The barrier for holes is the channel's valence edge less the insulator's, and that for electrons is the insulator's conduction edge less the channel's. By our own rule, the glass's valence edge passes over one filled level for every 20 anions, which in oxides usually puts it 0.2 to 0.7 eV under the highest, and with nitrogen can put it further. Its conduction edge passes over up to as many empty levels that are spread over fewer than ten atoms.", "run_times": ["r²SCAN and HSE06 on the channel's crystal (8 atoms): 8 s on 16 vCPUs (Intel Xeon).", "melt, quench and vibrations of the glass with PET-MAD, 6 runs (105 atoms): 1,976 to 2,163 s each on 4 vCPUs (AMD EPYC).", "r²SCAN relaxation of the glass in the DFT code, 6 runs (105 atoms): 172 to 545 s each on 16 vCPUs (AMD EPYC, Intel Xeon).", "levels of the glass in the DFT code, once with HSE06 and twice with dielectric-dependent PBE0, 6 runs (105 atoms): 219 to 463 s each on 16 vCPUs (AMD EPYC, Intel Xeon).", "melt and quench of the insulator on the channel with PET-MAD, 10 runs (270 atoms): 1,200 to 1,370 s each on 16 vCPUs (AMD EPYC).", "r²SCAN relaxation of the stack in the DFT code, 10 runs (366 atoms): 164 to 608 s each on 16 vCPUs (AMD EPYC, Intel Xeon)."]}